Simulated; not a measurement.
{"formula": "TlCuPu2Se4", "space_group": "Cmcm", "property": "orbital make-up of the electronic states", "method": {"name": "r²SCAN+rVV10, with Löwdin's projections of the states", "program": "our DFT code", "known_error": "In our tests on 61 crystals, our DFT code and VASP agreed within 0.05 eV on a centre and 1 point on a share nine times in ten, but another choice of orbitals often changes a share by 10 to 60% of itself, and typically moves a centre by 0.1 eV, or by 0.3 for an early metal's d and 0.7 for a metal's p."}, "notes": ["Our DFT code projects the states on free atoms' orbitals, made orthogonal by Löwdin's method, and our own script averages over energy, so counts and shares are approximate.", "A shell's centre is the mean energy of the middle 80% of its filled states, over all its element's atoms, and its marks are the means around their 10% and 90% points. Its count includes its share of the bonds, so a formally empty shell has one too.", "Energies are from the valence-band top, and states are counted down to −12 eV, or −17 for Tl 6s, Tl 6p, Pu 6d and Se 4p. A shell may have gaps between its marks, so its centre is a mean and needn't be a level. Weight in a distant band can pull a mark far out, and the centre too.", "In reality the 5f states of Pu are much changed by spin–orbit coupling and by correlation, which are left out, so their figures are only a rough guide.", "The shares of the highest filled and the lowest empty state are means over any states that are degenerate with them. Those within 0.3 eV can differ, since a flatter band nearby can outweigh that state.", "The rest of the states lies in shells that aren't named, such as most elements' outer s, or in no orbital, as between the atoms. Most metals' empty p shells aren't projected on, so their neighbours' counts and shares take in part of that weight.", "The d shell of Pu is wide enough to take in part of the neighbours' states, so its weight in the filled states can be too high.", "These states are calculated without spin–orbit coupling, which would split Se 4p and Tl 6p, and could mix or swap the make-up of the band edges.", "The remaining notes are on the crystal's structure and ground state.", "A partly filled 5f shell has several states in r²SCAN, and a calculation can end in one that is up to 0.1 eV per atom above the lowest, with another gap and another ranking of the magnetic orders.", "r²SCAN puts the filled 5f levels of plutonium too high and the empty ones too low, so the real gap may be much wider than r²SCAN's.", "The ground state's band edges weren't searched for again with spin–orbit coupling, so its gap with that may be too wide. The ground state's two gaps alone don't show whether spin–orbit coupling has inverted the bands.", "With spin–orbit coupling a gap in r²SCAN+rVV10 is usually too narrow, unless the bands are inverted, so it needn't be nearer the real one than the gap without.", "r²SCAN+rVV10 can choose the wrong magnetic order, or give one to a crystal that really has none."], "caution": "The crystal's structure or ground state is in some doubt; see the notes after the results.", "structure": {"cell": {"a": 4.137, "b": 14.379, "c": 14.234}, "sites": [["Tl", "4c", 0, 0.1107, 0.25], ["Cu", "4c", 0, 0.841, 0.25], ["Pu", "8f", 0, 0.367, 0.0612], ["Se", "4a", 0, 0, 0], ["Se", "4c", 0, 0.4359, 0.25], ["Se", "8f", 0, 0.2632, 0.6154]], "relaxed_in": "r²SCAN+rVV10", "starting_structure": "a calculated one from the Alexandria database"}, "values": {"filled_shells": {"Tl 6s": {"electrons_per_atom": 1.9, "centre_eV": -4.91, "lower_mark_eV": -6.3, "upper_mark_eV": -2.0}, "Tl 6p": {"electrons_per_atom": 0.9, "centre_eV": null, "lower_mark_eV": null, "upper_mark_eV": -1.7}, "Cu 3d": {"electrons_per_atom": 9.7, "centre_eV": -2.33, "lower_mark_eV": -3.7, "upper_mark_eV": -1.2}, "Pu 6d": {"electrons_per_atom": 2.1, "centre_eV": null, "lower_mark_eV": null, "upper_mark_eV": -1.5}, "Pu 5f": {"electrons_per_atom": 5.3, "centre_eV": -0.9, "lower_mark_eV": -2.1, "upper_mark_eV": -0.3}, "Se 4p": {"electrons_per_atom": 4.5, "centre_eV": -3.06, "lower_mark_eV": -4.8, "upper_mark_eV": -1.3}}, "shares_within_0.3_eV_of_the_valence_band_top_percent": {"Pu 5f": 74, "Se 4p": 17, "Cu 3d": 5, "Pu 6d": 2, "the rest": 1}, "shares_within_0.3_eV_of_the_conduction_band_bottom_percent": {"Pu 5f": 86, "Pu 6d": 5, "Se 4p": 5, "Cu 3d": 1, "Tl 6p": 1, "the rest": 1}, "shares_of_the_highest_filled_state_percent": {"Pu 5f": 54, "Se 4p": 31, "Cu 3d": 9, "Pu 6d": 3, "the rest": 2}, "shares_of_the_lowest_empty_state_percent": {"Pu 5f": 60, "Pu 6d": 30, "Se 4p": 4, "Cu 3d": 2, "the rest": 3}}, "ground_state": {"method": "r²SCAN+rVV10", "program": "our DFT code", "energy_above_hull_meV_per_atom": 3, "magnetic_order": "antiferromagnetic"}, "notes_on_the_results": {"notes": ["Part of Tl 6p lies far down, among the s bands, which pull its lower mark down to −13.1 eV, and can pull its centre too, which comes out at −4.74 eV, so neither is given as a value.", "Part of Pu 6d lies far down, among the s bands, which pull its lower mark down to −13.1 eV, and can pull its centre too, which comes out at −4.69 eV, so neither is given as a value.", "The remaining notes are on the crystal's structure and ground state.", "The ground state's moments on plutonium are the spins alone, without the orbital moments that spin–orbit coupling brings. The real moments on plutonium, and their order, may be quite different, or they may vanish."]}, "run_times": {"this_property": ["Our DFT code, r²SCAN+rVV10 single point with density of states (32 atoms, 63 k-points, 224-point k-mesh for the density of states, spin-polarised): 9.4 min on 16 vCPUs (Intel Xeon)."]}}